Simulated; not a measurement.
{"formula": "WNi5Rh2", "space_group": "C2/m", "property": "altermagnetism and spin splitting", "method": {"name": "r²SCAN", "program": "dft", "known_error": "Its classing of a given order agreed with a second analysis for all 137 antiferromagnets in our tests, so it is as sure as the calculated order and structure."}, "notes": ["The values leave out spin–orbit coupling.", "The remaining notes are on the crystal's structure and ground state.", "r²SCAN can give a metal moments that are too large, or that the real one lacks, and can choose the wrong order."], "caution": "The crystal's structure or ground state is in some doubt; see the notes after the results.", "structure": {"cell": {"a": 8.188, "b": 3.607, "c": 7.278, "beta": 116.36}, "sites": [["W", "2a", 0, 0, 0], ["Ni", "2c", 0, 0, 0.5], ["Ni", "4i", 0.2483, 0, 0.8707], ["Ni", "4i", 0.2533, 0, 0.3804], ["Rh", "4i", 0.4991, 0, 0.7495]], "relaxed_in": "r²SCAN", "starting_structure": "a calculated one from the Alexandria database"}, "values": {"is_altermagnet": false, "largest_spin_moment_within_a_sphere_μB": 0.79}, "ground_state": {"method": "r²SCAN", "program": "dft", "energy_above_hull_meV_per_atom": 95, "magnetic_order": "antiferromagnetic", "kind_of_order_is_decided_in_this_method": false}, "notes_on_the_results": {"notes": ["In the calculated order, spins are parallel out to 5.16 Å, and opposed in all of the Ni3–Ni3 pairs at 5.24 Å and in none at 5.69 Å. That leaves out the Ni atoms with smaller moments. An element's sites are numbered as they come in the structure. The real crystal's pattern can be another.", "It isn't an altermagnet, since a translation takes one spin's atoms to the other's, which makes the two spins' bands the same at every k-point. None of the orders that were searched is one.", "The remaining notes are on the crystal's structure and ground state.", "The magnetic order is undecided, since the lowest states are too close to rank with confidence."]}}